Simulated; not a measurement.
{"formula": "Mn2Ga", "space_group": "Pnma", "property": "orbital make-up of the electronic states", "method": {"name": "r²SCAN, with Löwdin's projections of the states", "program": "our DFT code", "known_error": "In our tests on 61 crystals, our DFT code and VASP agreed within 0.05 eV on a centre and 1 point on a share nine times in ten, but another choice of orbitals often changes a share by 10 to 60% of itself, and typically moves a centre by 0.1 eV, or by 0.3 for an early metal's d and 0.7 for a metal's p."}, "notes": ["Our DFT code projects the states on free atoms' orbitals, made orthogonal by Löwdin's method, and our own script averages over energy, so counts and shares are approximate.", "A shell's centre is the mean energy of the middle 80% of its filled states, over all its element's atoms, and its marks are the means around their 10% and 90% points. Its count includes its share of the bonds, so a formally empty shell has one too.", "Energies are from the Fermi level, and states are counted down to −12 eV, or −17 for Ga 4s and Ga 4p. A shell may have gaps between its marks, so its centre is a mean and needn't be a level. Weight in a distant band can pull a mark far out, and the centre too.", "Densities of states are of both spins, and are converged to about 5%, except beside narrow peaks and in dips. Those at the Fermi level are averaged over about 0.1 eV, so beside a steep edge they take in its tail.", "The rest of the states lies in shells that aren't named, such as most elements' outer s, or in no orbital, as between the atoms. Most metals' empty p shells aren't projected on, so their neighbours' counts and shares take in part of that weight.", "The remaining notes are on the crystal's structure and ground state.", "r²SCAN can give a metal moments that are too large, or that the real one lacks, and can choose the wrong order.", "r²SCAN's large moments on Mn made several metals' volumes over 5% too large in our tests."], "caution": "The crystal's structure or ground state is in some doubt; see the notes after the results.", "structure": {"cell": {"a": 5.419, "b": 3.965, "c": 8.044}, "sites": [["Mn", "4c", 0.0806, 0.25, 0.2272], ["Mn", "4c", 0.1549, 0.25, 0.5678], ["Ga", "4c", 0.1848, 0.25, 0.8932]], "relaxed_in": "r²SCAN", "starting_structure": "a calculated one from the Alexandria database"}, "values": {"filled_shells": {"Mn 3d": {"electrons_per_atom": 5.6, "centre_eV": -2.86, "lower_mark_eV": -4.4, "upper_mark_eV": -0.9}, "Ga 4s": {"electrons_per_atom": 1.3, "centre_eV": -7.06, "lower_mark_eV": -9.3, "upper_mark_eV": -2.4}, "Ga 4p": {"electrons_per_atom": 2.8, "centre_eV": -3.31, "lower_mark_eV": -6.6, "upper_mark_eV": -0.8}}, "states_at_the_fermi_level_per_eV_per_atom": 0.58, "mean_states_per_eV_per_atom_in_ranges_from_the_fermi_level": {"−1.5 to 0 eV": 0.64, "−0.3 to 0 eV": 0.62, "0 to 0.3 eV": 0.56, "0 to 1.5 eV": 0.69}, "shares_at_the_fermi_level_percent": {"Mn 3d": 71, "Ga 4p": 16, "Ga 4s": 2, "the rest": 11}, "states_at_the_fermi_level_per_eV_per_atom_of_its_element": {"Mn 3d": 0.62, "Ga 4s": 0.041, "Ga 4p": 0.28}}, "ground_state": {"method": "r²SCAN", "program": "our DFT code", "energy_above_hull_meV_per_atom": 25, "magnetic_order": "antiferromagnetic"}, "notes_on_the_results": {"notes": ["Within 1.5 eV of the Fermi level the density of states, per eV and atom and averaged over about 0.1 eV, is highest (1.05) at the upper end of that range. Within 1.5 eV of the Fermi level it is lowest (0.50) at −1.45 eV.", "The remaining notes are on the crystal's structure and ground state.", "Another structure of this formula, one built by analogy with a form of Ni₂Ga, in space group P3m1, lies 7 meV per atom below the crystal."]}, "run_times": {"this_property": ["Our DFT code, r²SCAN single point with density of states (12 atoms, 315 k-points, 1,632-point k-mesh for the density of states, spin-polarised): 91 s on 16 vCPUs (AMD EPYC)."]}}